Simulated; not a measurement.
{"formula": "Mg2Pb", "space_group": "Fm-3m", "property": "relaxed structure and ground state", "method": {"name": "r²SCAN-L", "program": "VASP 6.6.1", "in_general": "The crystal is relaxed with density functional theory in VASP, a plane-wave PAW code, using r²SCAN-L, a meta-GGA functional that takes the density's Laplacian in place of the orbitals' kinetic energy, with spin. DFT starts from a learned potential's guess (PET-MAD or PET-OMat) where that lies near the starting structure, and from the starting structure too where the guess goes far. A few collinear magnetic orders are tried wherever a moment survives, and the relaxation keeps the starting symmetry unless such an order lowers it. All this is at 0 K, for perfectly ordered crystals, without zero-point energy, spin–orbit coupling, a Hubbard U or long-range dispersion forces. VASP gives the energies, forces and stresses, and our own optimiser moves the atoms and the cell, with the stress corrected for the finite cutoff. With moments it converges badly in VASP at these settings. In our tests on 16 small magnets a tenth of its runs failed, and only four crystals had a result after four or more hours on 16 CPUs. Four elements that it doesn't take here converged in it to energies that seem too low by over 0.1 eV per atom, and a compound could do the same.", "caveats": ["Spin–orbit coupling, which is left out, may narrow or close this gap. In our tests on 186 insulators with lead, pooled over methods from PBE and r²SCAN to hybrids and G₀W₀, it took 0.3 eV off the gap in the median, and up to 1.4.", "In our tests this functional took one or more elements, which it isn't run on, to energies that seem too low by over 0.1 eV per atom. A compound could do the same."]}, "structure": {"cell": {"a": 6.828}, "sites": [["Mg", "8c", 0.25, 0.25, 0.25], ["Pb", "4a", 0, 0, 0]], "relaxed_in": "r²SCAN-L", "starting_structure": "a measured one from the Crystallography Open Database", "before_relaxation": {"space_group": "Fm-3m", "cell": {"a": 6.815}, "sites": [["Mg", "8c", 0.25, 0.25, 0.25], ["Pb", "4a", 0, 0, 0]]}}, "values": {"volume_Å3_per_atom": 26.53, "density_g_per_cm3": 5.34, "formation_energy_eV_per_atom": -0.094, "band_gap_eV": 0.09, "least_direct_gap_eV": 0.49, "magnetic_order": "none"}, "measured": ["Measured at an unlisted temperature: a = 6.815 Å (Fässler and Kronseder, Zeitschrift für Kristallographie - New Crystal Structures 214, 438, 1999; COD 8101623). The relaxed volume is 0.6% larger."], "notes_on_the_results": {"notes": ["Relaxed Mg₂Pb: space group Fm-3m, 3 atoms in the primitive cell, 26.53 Å³ per atom, 5.34 g/cm³", "Neighbours: Mg has 4 Pb at 2.96 Å and 6 Mg at 3.41 Å. Pb has 8 Mg at 2.96 Å [cube].", "Formation energy: −0.094 eV per atom, from hcp Mg (space group P6_3/mmc) and fcc Pb (space group Fm-3m).", "Magnetism: no moments survive from a start with parallel spins.", "Band gap (r²SCAN-L): 0.09 eV, indirect, from Γ to X. The least direct gap is 0.49 eV, at Γ. Spin–orbit coupling, which is left out, may narrow or close this gap. In our tests on 186 insulators with lead, pooled over methods from PBE and r²SCAN to hybrids and G₀W₀, it took 0.3 eV off the gap in the median, and up to 1.4."]}, "run_times": {"this_calculation": ["VASP, r²SCAN-L single point (3 atoms, 4×4×4 k-mesh, spin-polarised, light settings): 5.5 min on 4 vCPUs (AMD EPYC).", "The learned potential PET-OMat, finite-difference Hessian to precondition DFT's relaxation, 2 runs (3 atoms): 7 to 8 s each on 4 vCPUs (AMD EPYC).", "VASP, r²SCAN-L relaxation (3 atoms, 6×6×6 k-mesh, 3 steps): 17 min on 4 vCPUs (AMD EPYC).", "VASP, r²SCAN-L relaxation (3 atoms, 11×11×11 k-mesh, 3 steps): 10 min on 16 vCPUs (AMD EPYC).", "VASP, r²SCAN-L relaxation, with its SCF unconverged (3 atoms, 11×11×11 k-mesh): 29 min on 16 vCPUs (AMD EPYC).", "VASP, check of an input that wasn't run, unfinished: 2 s on 16 vCPUs (AMD EPYC).", "VASP, r²SCAN-L single point with band energies (3 atoms, 7×7×7 k-mesh, bands at 117 k-points): 5.8 min on 4 vCPUs (AMD EPYC).", "Together these used 12 vCPU-hours."]}}